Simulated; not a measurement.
{"formula": "YAgTe2", "space_group": "R-3m", "property": "refractive index and optical absorption", "method": {"name": "r²SCAN with spin–orbit coupling, by independent particles, with the shift that would give HSE06's gap without the coupling, and without excitons, local fields or phonons", "program": "dft", "known_error": "In our tests it missed 15 measured gaps of compounds of Tl, Pb or Bi by 0.4 eV on average, mostly too low, and eight refractive indices were 4% too high."}, "notes": ["Each transition is smeared by 0.1 eV, which limits how well an onset is placed.", "The onsets share the error of HSE06's gap. In our tests on 80 compounds of Cu or Ag, HSE06 missed the measured gap by 0.35 eV on average, and was usually too narrow.", "The remaining notes are on the crystal's structure and ground state.", "r²SCAN+rVV10 puts Cu's and Ag's filled d levels too high, so such a compound's gap is typically 0.6 to 1.1 eV too narrow, and can close.", "With spin–orbit coupling a gap in r²SCAN+rVV10 is usually too narrow, so it needn't be nearer the real one than the gap without."], "caution": "Some of these results are doubtful; see the notes after them.", "values": {"refractive_index_at_long_wavelengths": 2.55, "electronic_permittivity": 6.5, "refractive_index_at_589_nm": 2.92, "refractive_index_at_589_nm_by_polarisation": {"across c": 2.83, "along c": 3.09}, "birefringence_at_long_wavelengths": 0.219, "birefringence_at_589_nm": 0.264, "abbe_number": null, "onset_of_direct_absorption_at_1_per_μm_eV": 2.35, "onset_above_band_gap_eV": 0.9, "onset_of_direct_absorption_at_10_per_μm_eV": 2.69, "direct_absorption_at_589_nm_per_μm": 0.097, "efficiency_of_an_ideal_solar_cell_0.5_μm_thick_by_direct_absorption_percent": 9.6}, "structure": {"cell": {"a": 4.444, "c": 25.756}, "sites": [["Ag", "3a", 0, 0, 0], ["Y", "3b", 0, 0, 0.5], ["Te", "6c", 0, 0, 0.1015]], "relaxed_in": "r²SCAN+rVV10", "starting_structure": "a calculated one from the Alexandria database"}, "ground_state": {"method": "r²SCAN+rVV10", "program": "dft", "energy_above_hull_meV_per_atom": 155, "magnetic_order": "none"}, "notes_on_the_results": {"notes": ["Every transition is moved up by 0.45 eV, which without the coupling would make the least direct gap 2.05 eV, as in HSE06. The coupling narrows r²SCAN's least direct gap by 0.29 eV, to 1.32 eV, which the shift makes 1.77 eV. It narrows r²SCAN's band gap by 0.29 eV, and the same change turns the 1.73 eV in HSE06 into 1.44 eV.", "Direct absorption that is under 1 per μm, but can still matter in a thick piece, begins at the least direct gap of 1.77 eV. The absorption at 589 nm is rough: near that height above the edge, a sum on this k-mesh without the coupling is up to 20% off the converged absorption. The absorption that is given below without the coupling is the converged one.", "Some polarisation reaches 1 per μm at 2.23 eV, and at 2.44 eV all of them do, a spread of 0.21 eV. By axis, it is first reached at 2.44 eV across c and 2.23 eV along c.", "Up to 9 eV, the mean ε₂, smoothed by 0.1 eV, has peaks of 7.3 at 3.1 eV and 9.0 at 5.5 eV.", "Light of 589 nm lies above the direct gap, so the index there is the real part of a complex one, which we haven't tested and which can change fast with the wavelength. The mean index rises by 0.5344 from 656 to 486 nm, for an Abbe number of 3.6, which doesn't count, since the crystal absorbs at or near those wavelengths.", "Sunlight (AM1.5G) offers 31.1 mA/cm² above the band gap of 1.44 eV, of which a film 500 nm thick on a mirror, with no reflection at its front, absorbs 9.4 by direct transitions. With only the radiative loss of a perfect absorber with that gap, a film's efficiency would be 9.6%. With so indirect a gap a real film also absorbs with a phonon's help, as silicon does, and could be far more efficient.", "Without the coupling, by the same functional and shift, absorption would reach 1 per μm at 2.66 eV, which is 0.93 eV above its band gap of 1.73 eV; the spread between polarisations would be 0.11 eV; at 589 nm the absorption would be 0.02 per μm and the index 2.87; a film's efficiency would be 6.2%.", "The remaining notes are on the crystal's structure and ground state.", "Another structure of this formula, one from the Materials Project in space group P-42_1m, lies 153 meV per atom below the crystal."]}, "run_times": {"this_property": ["r²SCAN single point, 2 runs (4 atoms): 7 s (64 k-points) and 10 s (338 k-points) on 4 vCPUs (Intel Xeon).", "r²SCAN single point with band energies, 2 runs (4 atoms, 64 k-points): 5 s (bands at 13 k-points) and 10 s (bands at 59 k-points) on 4 vCPUs (Intel Xeon).", "HSE06 single point with band energies (4 atoms, 108 k-points, bands at 3 k-points): 19 s on 16 vCPUs (Intel Xeon).", "r²SCAN+SOC single point with band energies (4 atoms, 64 k-points, with a search for the band edges over many further k-points): 6 s on 16 vCPUs (Intel Xeon).", "r²SCAN+SOC single point with independent-particle optics (4 atoms, 256 k-points, 16,384-point k-mesh for the optics, 124 bands): 11 min on 16 vCPUs (Intel Xeon).", "r²SCAN single point with independent-particle optics (4 atoms, 256 k-points, 16,384-point k-mesh for the optics, 62 bands): 66 s on 16 vCPUs (Intel Xeon).", "r²SCAN single point with independent-particle optics (4 atoms, 196 k-points, 62 bands, k·p interpolation between the k-points): 30 s on 4 vCPUs (Intel Xeon).", "Together these used 3.3 vCPU-hours."]}}